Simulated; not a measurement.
{"formula": "K3SbSe4", "space_group": "R3c", "property": "dielectric response", "method": {"name": "r²SCAN perturbation theory for the field, and r²SCAN+rVV10 finite displacements for the vibrations, at 0 K", "program": "dft", "known_error": "In our tests against measurements, in r²SCAN, electronic permittivities of main-group and closed-shell compounds were typically 4% too high (65 crystals), and static ones under 20 were 4% off (85, mostly measured at room temperature)."}, "notes": ["The indices and the reflectance, at normal incidence, hold well below the gap and above the vibrations, and the polarisability is by Clausius and Mossotti's relation. A single permittivity is a mean over directions, and the single index and the reflectance follow from the mean electronic permittivity. The principal indices are listed lowest first, and the birefringence is their spread.", "Tensors have x along a and y in the plane of a and b, and a Born tensor is that of the atom at its site's listed position, with a row for each direction of the field. An element's sites are numbered in the structure's order.", "The listed frequencies are harmonic, at Γ and transverse, with each degenerate set given once. Stability away from Γ wasn't calculated.", "The static permittivity is for a cell that keeps its shape, so it leaves out any part from a piezoelectric strain.", "The values leave out spin–orbit coupling.", "The remaining notes are on the crystal's structure and ground state.", "The gap in r²SCAN+rVV10 is typically 20 to 30% too narrow, by our tests."], "structure": {"cell": {"a": 11.426, "c": 13.335}, "sites": [["K", "18b", 0.0058, 0.4723, 0], ["Sb", "6a", 0, 0, 0.0069], ["Se", "6a", 0, 0, 0.3202], ["Se", "18b", 0.0951, 0.5296, 0.735]], "relaxed_in": "r²SCAN+rVV10", "starting_structure": "a measured one from the Crystallography Open Database"}, "values": {"static_permittivity": 7.37, "electronic_permittivity": 4.41, "ionic_permittivity": 2.96, "refractive_index": 2.1, "principal_refractive_indices": [2.093, 2.093, 2.114], "birefringence": 0.02, "reflectance_below_the_gap": 0.126, "electronic_polarisability_Å3_per_formula_unit": 31.9, "static_permittivity_tensor": [[7.16, 0, 0], [0, 7.16, 0], [0, 0, 7.78]], "electronic_permittivity_tensor": [[4.38, 0, 0], [0, 4.38, 0], [0, 0, 4.47]], "born_charges_e": [{"site": "K", "mean": 1.19, "tensor": [[1.27, 0.15, 0.12], [0.06, 1.12, -0.01], [0.12, 0.1, 1.18]]}, {"site": "Sb", "mean": 2.71, "tensor": [[2.69, 0.02, 0], [-0.02, 2.69, 0], [0, 0, 2.77]]}, {"site": "Se1", "mean": -1.48, "tensor": [[-1.31, 0.02, 0], [-0.02, -1.31, 0], [0, 0, -1.82]]}, {"site": "Se2", "mean": -1.6, "tensor": [[-1.65, -0.35, 0.12], [-0.28, -1.65, 0.13], [0.15, 0.15, -1.49]]}], "infrared_active_frequencies_cm-1": [21, 44, 47, 57, 70, 78, 100, 102, 105, 105, 108, 113, 113, 126, 133, 152, 153, 157, 200, 243, 249, 253], "permittivity_that_each_adds": [0.02, 0.01, 0.01, 0.02, 0.51, 0.63, 0.06, 0.0, 0.02, 0.05, 0.03, 0.09, 0.0, 0.0, 0.06, 0.01, 0.36, 0.69, 0.0, 0.26, 0.11, 0.0], "other_optical_frequencies_cm-1": [50, 63, 98, 125, 134, 148, 199, 260], "highest_polar_longitudinal_frequency_cm-1": 261}, "ground_state": {"method": "r²SCAN+rVV10", "program": "dft", "energy_above_hull_meV_per_atom": 0, "magnetic_order": "none"}, "notes_on_the_results": {"notes": ["Of the 2.96 that the ions add to the mean permittivity, 0.69 comes from the vibration at 157 cm⁻¹ (kinetic energy 71% K and 28% Se), 0.63 from that at 78 cm⁻¹ (69% K, 16% Se and 14% Sb) and 0.51 from that at 70 cm⁻¹ (78% K, 11% Sb and 10% Se). The polar vibrations' mean frequency, weighted by what each adds and taken over inverse squares, is 101 cm⁻¹. That leaves out those under 70 cm⁻¹, which together add only 0.06.", "The lowest optical vibration's kinetic energy is 51% K and 45% Se, and the highest one's 51% Sb and 47% Se."]}, "run_times": {"this_property": ["r²SCAN+rVV10 finite-difference Γ-point phonons with their ground state (16 atoms, 32 k-points): 8 s on one H100 GPU.", "r²SCAN DFPT permittivity and Born charges with their ground state (16 atoms, 32 k-points, further k-points of its own for the field's response): 18 s on 16 vCPUs (AMD EPYC).", "Together these used 4.8 vCPU-minutes and 8 s of an H100."]}}